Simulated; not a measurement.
{"material": "amorphous SiO₂/largely crystalline HfO₂ with an oxide layer of 75% Mg and 25% Ge", "family": "dipole layers between amorphous silica and largely crystalline hafnia", "design": {"dopant": "Ge", "codopant": "Mg", "share": 75}, "added_cations_1e14_per_cm2": {"Ge": 1.81, "Mg": 5.44}, "method": "Learned potentials made this structure. NEP89 quenched the two films, and PET-MAD relaxed them, and then, with every mass set to 25 u, melted the middle of the stack at 5000 K, held it at 3200 K for 4.5 ps, cooled it to 1400 K in 9 ps and then to 100 K, and relaxed it. r²SCAN at 500 eV (PAW, Γ point, dipole correction) then relaxed it for up to 12 steps, towards 0.12 eV/Å. Atoms tagged 0 stayed where the potentials put them, and those tagged 2 moved as one body. The undoped stacks' and crystalline oxides' values were calculated beforehand in the DFT code, with the same PAW files. A threshold shift is the vacuum step of a blank, which is the same stack with a layer of HfO₂, less this stack's.", "check_against_measurements": "This method missed its check: for six elements, differences between mean shifts were 0.32 V off, where 0.25 was allowed and predicting no change gives 0.44. That supports a large change's direction, and not its size. The other quantities are unchecked. No measured shift was compared for Ge.", "limits": "There is no silicon channel, gate metal or fixed charge, and the layer was put at the interface by hand. The potentials have no explicit long-range electrostatics. PET-MAD's energies favour large dipoles more than r²SCAN's do, so it probably exaggerates differences between layers. The slab's free faces can set its gap. The melt's height is fixed by an assumed volume for each oxide, which the added thickness mostly repeats.", "note": "This is one small glass. Its step scatters from glass to glass by 0.6 to 1.2 V, depending on the layer, so only the mean of many is a prediction. A state's shares are as the DFT code divides it among the atoms, and another division would give other shares.", "zero_of_the_shifts": "The blank only adds HfO₂ to HfO₂, which should shift nothing, yet its vacuum step lies 0.26 ± 0.05 V from that of the stack with no layer, for an unknown cause. So the zero of these shifts is unsure by about that much, and those from the blank were mostly more negative than the measured ones.", "threshold_shift_of_all_cells_V": {"mean": -0.305, "standard_error": 0.086, "cells": 127, "mean_from_the_stack_with_no_layer": -0.042}, "r2SCAN": {"vacuum_step_hafnia_less_silica_eV": -1.189, "slab_gap_eV": 4.056, "highest_filled_state_shares": {"Si": 0.0, "O": 0.95, "Hf": 0.05, "Mg": 0.0, "Ge": 0.0}, "lowest_empty_state_shares": {"Si": 0.02, "O": 0.48, "Hf": 0.41, "Mg": 0.04, "Ge": 0.04}, "threshold_shift_V": -0.052, "largest_force_left_eV_per_angstrom": 0.087, "dopants": {"Ge": {"effective_coordination_number": 3.98, "oxygen_bond_angstrom": 1.757, "share_of_its_oxygens_on_Si": 0.29, "share_of_its_oxygens_on_Hf": 0.43}, "Mg": {"effective_coordination_number": 4.22, "oxygen_bond_angstrom": 2.038, "share_of_its_oxygens_on_Si": 0.5, "share_of_its_oxygens_on_Hf": 0.65}}, "Si_O_Si_bridges": 40, "oxygens_on_one_Si": 16, "O_O_bonds": 0}, "structure_from_the_learned_potentials": {"cell_angstrom": [10.5, 10.5, 28.0], "elements": "Si Si O O O O Si Si O Si Si Si O O Si O O O O O Si Si Si O Si Si O O Si Si O Si O O O O O Si Si O O O O O O O O O O O Si O Si O O O Si O O O Si O O O O O O O O Si Si O O O O O Hf Hf Hf O O O Hf O O O O O Hf O Hf O Hf O O O O Hf O O Hf O Hf Hf Hf O O Hf Hf O Hf O O O O O Hf O O O O O Hf Hf Hf O Hf O Hf O O O O O O Hf O O O O O Hf O Hf O Mg O O Ge O Ge O O Mg O Mg Mg Mg Mg O O O", "tags": "111011101000100000101010100111110001000011100110010010100101111001100101112111111212122221212121122212221112112222121112212121122211112222221121111111111111111111", "positions_angstrom": [[9.195, 10.247, 12.929], [8.281, 0.893, 8.958], [2.101, 5.817, 9.391], [2.651, 1.291, 7.001], [8.271, 1.03, 13.114], [8.384, 8.98, 12.291], [4.224, 8.44, 12.089], [8.625, 1.405, 5.892], [10.109, 9.722, 14.182], [2.862, 2.906, 6.932], [1.826, 6.92, 8.284], [10.411, 3.842, 5.842], [4.275, 6.84, 12.441], [6.499, 3.457, 7.165], [7.624, 4.631, 7.209], [4.256, 3.054, 6.01], [7.015, 5.874, 6.385], [8.949, 10.359, 5.469], [6.973, 6.685, 12.095], [7.37, 8.236, 5.343], [0.293, 0.486, 10.419], [3.783, 0.12, 7.039], [3.02, 4.525, 9.716], [3.461, 9.398, 6.008], [7.15, 8.202, 11.608], [7.291, 8.768, 8.55], [8.755, 1.414, 7.535], [5.23, 1.461, 14.94], [0.49, 3.394, 10.872], [8.205, 3.908, 10.005], [9.491, 0.001, 9.589], [0.512, 5.903, 14.45], [2.096, 7.242, 5.138], [6.136, 8.044, 7.66], [7.091, 1.838, 5.406], [9.466, 5.59, 14.114], [9.135, 4.276, 6.755], [0.604, 6.722, 5.626], [6.324, 7.329, 6.196], [3.176, 3.6, 8.39], [10.13, 2.465, 14.76], [10.492, 0.106, 11.944], [8.006, 2.289, 9.755], [7.843, 4.937, 8.773], [9.776, 2.42, 5.26], [7.408, 8.087, 9.992], [1.543, 8.37, 8.918], [1.421, 3.504, 6.425], [3.222, 7.095, 7.461], [9.769, 4.304, 10.33], [3.409, 7.758, 5.983], [8.639, 8.682, 7.59], [6.345, 0.649, 15.829], [4.869, 7.239, 5.474], [3.332, 9.325, 13.121], [10.0, 7.893, 5.361], [8.78, 8.806, 5.942], [3.527, 8.517, 10.625], [7.026, 10.352, 8.797], [7.328, 4.046, 11.385], [0.898, 2.926, 13.842], [5.858, 3.998, 16.909], [2.034, 3.877, 10.873], [5.224, 0.85, 6.814], [3.758, 9.966, 8.5], [0.09, 3.088, 12.424], [0.399, 2.047, 10.033], [0.204, 5.249, 5.005], [0.657, 6.54, 7.243], [2.695, 9.338, 9.541], [5.748, 2.313, 6.293], [1.801, 0.006, 10.166], [0.704, 3.934, 17.277], [6.657, 9.617, 15.358], [7.891, 2.485, 22.99], [3.652, 9.192, 19.01], [4.602, 7.302, 18.776], [2.123, 2.379, 17.748], [2.237, 9.215, 17.416], [7.083, 4.072, 14.291], [8.638, 8.242, 17.055], [2.641, 5.99, 22.983], [9.492, 8.086, 18.858], [10.333, 2.488, 22.932], [8.985, 2.349, 18.585], [7.893, 5.984, 22.985], [2.634, 9.489, 22.987], [10.286, 7.741, 20.976], [9.037, 7.737, 22.562], [5.739, 0.605, 17.352], [6.45, 9.485, 21.462], [6.341, 2.336, 19.372], [9.038, 0.734, 22.564], [7.788, 1.342, 16.351], [7.564, 4.232, 21.173], [7.104, 6.751, 15.197], [0.42, 1.216, 17.038], [3.785, 0.736, 22.562], [5.037, 0.735, 20.978], [7.566, 0.733, 21.176], [10.127, 4.663, 18.944], [5.037, 7.734, 20.975], [3.785, 7.738, 22.559], [3.787, 4.237, 22.564], [7.475, 0.844, 18.589], [6.262, 9.876, 19.405], [5.751, 8.994, 11.945], [1.201, 5.99, 21.456], [5.635, 5.231, 11.894], [2.99, 7.41, 17.325], [6.451, 5.984, 21.461], [7.565, 7.736, 21.174], [5.037, 4.235, 20.979], [10.288, 0.736, 20.977], [0.76, 9.18, 18.767], [10.334, 5.989, 22.929], [2.439, 5.473, 16.835], [1.403, 4.458, 14.185], [3.002, 0.576, 17.514], [2.315, 7.74, 21.168], [2.316, 0.739, 21.171], [5.766, 7.883, 17.355], [6.45, 2.482, 21.462], [4.848, 3.791, 15.25], [1.198, 9.49, 21.457], [8.856, 10.006, 19.039], [4.514, 0.529, 18.977], [10.329, 9.49, 22.932], [1.202, 2.488, 21.459], [2.64, 2.489, 22.988], [3.783, 5.585, 15.366], [6.045, 5.914, 19.369], [8.926, 6.176, 18.967], [3.806, 2.518, 18.934], [5.076, 9.485, 22.93], [9.038, 4.234, 22.56], [5.082, 2.485, 22.936], [5.083, 5.989, 22.935], [7.886, 9.485, 22.995], [2.316, 4.238, 21.173], [1.068, 5.883, 19.278], [5.236, 4.091, 18.795], [10.288, 4.234, 20.974], [9.383, 2.656, 16.626], [3.712, 5.38, 18.461], [8.146, 2.918, 12.972], [1.35, 6.867, 13.461], [4.465, 4.853, 10.331], [7.093, 8.133, 16.278], [1.966, 1.745, 14.06], [8.037, 5.286, 15.139], [2.056, 9.717, 15.446], [1.044, 2.438, 19.415], [3.091, 5.735, 13.516], [4.552, 4.268, 13.249], [3.456, 0.394, 14.348], [10.389, 0.802, 18.997], [0.588, 0.545, 15.191], [1.424, 8.795, 13.764], [0.822, 6.362, 15.96], [8.692, 4.523, 16.58], [3.154, 3.42, 16.364]]}, "structure_after_r2SCAN": {"cell_angstrom": [10.5, 10.5, 28.0], "elements": "Si Si O O O O Si Si O Si Si Si O O Si O O O O O Si Si Si O Si Si O O Si Si O Si O O O O O Si Si O O O O O O O O O O O Si O Si O O O Si O O O Si O O O O O O O O Si Si O O O O O Hf Hf Hf O O O Hf O O O O O Hf O Hf O Hf O O O O Hf O O Hf O Hf Hf Hf O O Hf Hf O Hf O O O O O Hf O O O O O Hf Hf Hf O Hf O Hf O O O O O O Hf O O O O O Hf O Hf O Mg O O Ge O Ge O O Mg O Mg Mg Mg Mg O O O", "tags": "111011101000100000101010100111110001000011100110010010100101111001100101112111111212122221212121122212221112112222121112212121122211112222221121111111111111111111", "positions_angstrom": [[9.201, 10.264, 12.96], [8.266, 0.908, 8.962], [2.088, 5.808, 9.383], [2.651, 1.291, 7.001], [8.296, 1.061, 13.153], [8.374, 9.002, 12.329], [4.221, 8.492, 12.139], [8.625, 1.405, 5.892], [10.12, 9.763, 14.22], [2.862, 2.906, 6.932], [1.826, 6.92, 8.284], [10.411, 3.842, 5.842], [4.26, 6.886, 12.472], [6.499, 3.457, 7.165], [7.624, 4.631, 7.209], [4.256, 3.054, 6.01], [7.015, 5.874, 6.385], [8.949, 10.359, 5.469], [6.961, 6.702, 12.11], [7.37, 8.236, 5.343], [0.267, 0.498, 10.433], [3.783, 0.12, 7.039], [2.997, 4.516, 9.727], [3.461, 9.398, 6.008], [7.15, 8.223, 11.625], [7.291, 8.768, 8.55], [8.755, 1.414, 7.535], [5.197, 1.515, 15.074], [0.456, 3.414, 10.929], [8.171, 3.92, 10.031], [9.468, 0.019, 9.601], [0.504, 5.939, 14.522], [2.096, 7.242, 5.138], [6.136, 8.044, 7.66], [7.091, 1.838, 5.406], [9.452, 5.645, 14.188], [9.135, 4.276, 6.755], [0.604, 6.722, 5.626], [6.324, 7.329, 6.196], [3.176, 3.6, 8.39], [10.101, 2.536, 14.864], [10.487, 0.097, 11.953], [7.971, 2.307, 9.747], [7.843, 4.937, 8.773], [9.776, 2.42, 5.26], [7.412, 8.11, 10.006], [1.557, 8.364, 8.932], [1.421, 3.504, 6.425], [3.222, 7.095, 7.461], [9.726, 4.318, 10.396], [3.409, 7.758, 5.983], [8.639, 8.682, 7.59], [6.307, 0.698, 15.965], [4.869, 7.239, 5.474], [3.354, 9.356, 13.216], [10.0, 7.893, 5.361], [8.78, 8.806, 5.942], [3.494, 8.601, 10.691], [7.026, 10.352, 8.797], [7.276, 4.055, 11.405], [0.868, 2.961, 13.929], [5.806, 4.061, 17.036], [2.004, 3.876, 10.876], [5.224, 0.85, 6.814], [3.758, 9.966, 8.5], [0.095, 3.116, 12.493], [0.34, 2.069, 10.094], [0.204, 5.249, 5.005], [0.657, 6.54, 7.243], [2.684, 9.364, 9.551], [5.748, 2.313, 6.293], [1.772, 0.049, 10.115], [0.681, 4.004, 17.425], [6.606, 9.662, 15.499], [7.802, 2.552, 23.131], [3.594, 9.246, 19.129], [4.539, 7.359, 18.894], [2.075, 2.434, 17.878], [2.19, 9.266, 17.557], [7.099, 4.098, 14.404], [8.586, 8.297, 17.198], [2.552, 6.056, 23.125], [9.429, 8.136, 19.011], [10.243, 2.554, 23.074], [8.942, 2.392, 18.695], [7.804, 6.05, 23.126], [2.545, 9.555, 23.129], [10.197, 7.807, 21.117], [8.948, 7.803, 22.704], [5.699, 0.66, 17.486], [6.361, 9.551, 21.604], [6.283, 2.398, 19.508], [8.949, 0.8, 22.706], [7.749, 1.394, 16.466], [7.474, 4.298, 21.314], [7.091, 6.794, 15.309], [0.376, 1.276, 17.142], [3.695, 0.802, 22.704], [4.947, 0.801, 21.119], [7.477, 0.799, 21.318], [10.06, 4.723, 19.077], [4.948, 7.8, 21.117], [3.695, 7.804, 22.701], [3.698, 4.303, 22.706], [7.423, 0.903, 18.732], [6.187, 9.942, 19.543], [5.751, 9.021, 11.958], [1.112, 6.056, 21.598], [5.598, 5.267, 11.934], [2.934, 7.46, 17.444], [6.362, 6.05, 21.603], [7.476, 7.803, 21.316], [4.947, 4.302, 21.121], [10.199, 0.802, 21.118], [0.7, 9.242, 18.889], [10.244, 6.055, 23.071], [2.395, 5.517, 16.937], [1.382, 4.491, 14.268], [2.956, 0.632, 17.646], [2.225, 7.807, 21.31], [2.227, 0.806, 21.313], [5.713, 7.916, 17.469], [6.361, 2.548, 21.604], [4.818, 3.84, 15.376], [1.109, 9.556, 21.599], [8.787, 10.05, 19.21], [4.457, 0.591, 19.106], [10.24, 9.556, 23.074], [1.112, 2.555, 21.601], [2.55, 2.555, 23.13], [3.754, 5.633, 15.478], [5.961, 5.976, 19.511], [8.846, 6.229, 19.124], [3.756, 2.583, 19.059], [4.986, 9.551, 23.072], [8.949, 4.3, 22.702], [4.992, 2.551, 23.078], [4.994, 6.055, 23.077], [7.797, 9.552, 23.137], [2.226, 4.305, 21.314], [0.977, 5.966, 19.426], [5.178, 4.152, 18.927], [10.198, 4.301, 21.116], [9.342, 2.708, 16.735], [3.649, 5.426, 18.575], [8.082, 2.946, 13.048], [1.362, 6.902, 13.55], [4.43, 4.849, 10.374], [7.05, 8.17, 16.402], [1.934, 1.778, 14.156], [8.041, 5.334, 15.233], [2.031, 9.76, 15.572], [0.992, 2.478, 19.549], [3.108, 5.804, 13.616], [4.578, 4.338, 13.353], [3.429, 0.426, 14.466], [10.322, 0.858, 19.126], [0.549, 0.585, 15.294], [1.438, 8.821, 13.881], [0.794, 6.399, 16.036], [8.694, 4.596, 16.691], [3.112, 3.459, 16.469]]}, "run_times": ["melt and quench of 2 cells with the learned potential PET-MAD, 64 runs (162 atoms): 1,965 to 5,062 s each on 4 vCPUs (AMD EPYC, Intel Xeon).", "r²SCAN relaxation, 128 runs (162 atoms): 95 to 1,274 s each on 16 vCPUs (AMD EPYC, Intel Xeon).", "HSE06 single point, 3 runs (162 atoms): 422 to 584 s each on 16 vCPUs (AMD EPYC)."]}